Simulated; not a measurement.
{"formula": "Nb3Co5B2", "space_group": "P4/mbm", "property": "phonon-limited electrical resistivity", "method": {"name": "An attempt at harmonic phonons and their coupling to each spin's electrons by linear response in PBEsol, without spin–orbit coupling", "program": "dft", "known_error": "It leaves out magnons and disorder of the spins, and in our tests it gave 0.24 to 0.79 times the measured resistivities of seven magnets that are ordered at 300 K, and Fe's current a polarisation of 21%, against 77% measured in a film (arXiv:2412.20531)."}, "notes": ["It's in PBEsol since we don't run r²SCAN's linear response on magnets.", "The remaining notes are on the crystal's structure and ground state.", "r²SCAN puts the magnetic metals Cr, Fe and Co too low in energy beside many of their compounds, so one that has been made can seem unstable, most of all where that element is among its competing phases.", "r²SCAN can give a metal moments that are too large, or that the real one lacks, and can choose the wrong order."], "caution": "The crystal's structure or ground state is in some doubt; see the notes after the results.", "structure": {"cell": {"a": 8.859, "c": 2.95}, "sites": [["Nb", "2a", 0, 0, 0], ["Nb", "4g", 0.1767, 0.6767, 0], ["Co", "2c", 0, 0.5, 0.5], ["Co", "8j", 0.0673, 0.2244, 0.5], ["B", "4g", 0.3815, 0.8815, 0]], "relaxed_in": "r²SCAN", "starting_structure": "a calculated one from the Materials Cloud three-dimensional crystals database, as copied in the data set Massive Atomic Diversity"}, "values": {"resistivity_300K_microohm_cm": null}, "ground_state": {"method": "r²SCAN", "program": "dft", "energy_above_hull_meV_per_atom": 56, "magnetic_order": "ferromagnetic", "kind_of_order_is_decided_in_this_method": false}, "notes_on_the_results": {"notes": ["No value is given. PBEsol loses its moments, so the response would be of another state than the ground state's. Either state may be the real one.", "The remaining notes are on the crystal's structure and ground state.", "The magnetic order is undecided, since the lowest states are too close to rank with confidence."]}, "run_times": {"this_property": ["PBEsol single point, 2 runs (20 atoms): 16 s (40 k-points, spin-polarised) and 48 s (400 k-points) on 4 vCPUs (Intel Xeon).", "PBEsol single point (20 atoms, 400 k-points, spin-polarised): 13 s on 16 vCPUs (AMD EPYC).", "PBEsol relaxation, 2 runs (20 atoms): 22 s (192 k-points, 4 steps) and 64 s (162 k-points, spin-polarised, 13 steps) on 16 vCPUs (Intel Xeon).", "Together these used 31 vCPU-minutes."]}}